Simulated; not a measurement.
{"formula": "CuCoMnSe3", "space_group": "P2_1/m", "property": "band gap", "method": {"name": "HSE06, without phonons or spin–orbit coupling", "program": "dft", "known_error": "In our tests HSE06 left no gap in two magnets that are measured to have one of about 1 eV or more."}, "notes": ["The calculation keeps the crystal's symmetry, so it could miss a gap that needs orbitals or charges to order, or atoms to pair.", "The remaining notes are on the crystal's structure and ground state.", "Without a U, r²SCAN+rVV10 can turn an insulating sulfide or selenide with moments into a metal, as r²SCAN did GaV₄S₈ in our tests, though most such metals had no gap in HSE06 either.", "r²SCAN+rVV10 can give a metal moments that are too large, or that the real one lacks, and can choose the wrong order."], "caution": "The crystal's structure or ground state is in some doubt; see the notes after the results.", "values": {"band_gap_eV": 0.0}, "structure": {"cell": {"a": 6.942, "b": 3.623, "c": 9.7, "beta": 101.91}, "sites": [["Cu", "2e", 0.088, 0.25, 0.0831], ["Co", "2e", 0.5476, 0.25, 0.4233], ["Mn", "2e", 0.7351, 0.25, 0.705], ["Se", "2e", 0.0801, 0.25, 0.8298], ["Se", "2e", 0.2274, 0.25, 0.4942], ["Se", "2e", 0.4421, 0.25, 0.1809]], "relaxed_in": "r²SCAN+rVV10", "starting_structure": "a calculated one from the Open Quantum Materials Database"}, "ground_state": {"method": "r²SCAN+rVV10", "program": "dft", "energy_above_hull_meV_per_atom": 133, "band_gap_eV": 0.0, "magnetic_order": "ferrimagnetic", "kind_of_order_is_decided_in_this_method": false}, "notes_on_the_results": {"notes": ["Neither spin has a gap at the Fermi level in HSE06.", "The remaining notes are on the crystal's structure and ground state.", "The magnetic order is undecided, since the lowest states are too close to rank with confidence."]}, "run_times": {"this_property": ["HSE06 single point with band energies, 2 runs (12 atoms, 70 k-points, bands at 11 k-points, spin-polarised): 94 s to 2.2 min each on 16 vCPUs (AMD EPYC).", "PBEsol+U single point, 2 runs (12 atoms, 12 k-points, spin-polarised): 10 to 13 s each on 4 vCPUs (AMD EPYC).", "PBEsol+U search for the lowest filling of the orbitals (12 atoms, 12 k-points, spin-polarised, light settings): 35 s on 4 vCPUs (AMD EPYC).", "Together these used 64 vCPU-minutes."]}}